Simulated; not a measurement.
{"formula": "VFeB4", "space_group": "P6/mmm", "property": "relaxed structure and formation energy", "method": {"name": "r²SCAN", "program": "dft", "known_error": "On magnetic metals in our tests, it missed measured formation enthalpies by 0.08 eV per atom and volumes by 2% on average. Its competing phases and elements may have used any of our builds. Put on one zero, their energies agreed within 0.13 meV per atom in nine of ten, but about one magnetic run in fifty ended in another state."}, "notes": ["A learned potential took the relaxation's first steps, and DFT finished it. No distortion of lower symmetry was looked for, except any that an order of spins or orbitals brings, so the crystal may be unstable against one.", "The hull is built from a list of measured and predicted phases of these elements, in the same method. Most of those were relaxed by a learned potential and then loosely by DFT, which in a few left the potential's cell as it was.", "In our tests the cohesive energies of 22 transition metals missed by 0.4 eV per atom on average, and a compound carries its elements' errors in proportion.", "The states at the Fermi level are averaged over about 0.1 eV.", "The formation energy is relative to bcc V, ferromagnetic bcc Fe and α-rhombohedral B.", "Our list of phases has no other structure of this formula, so none was compared.", "r²SCAN puts the magnetic metals Cr, Fe and Co too low in energy beside many of their compounds, so one that has been made can seem unstable, most of all where that element is among its competing phases. In our tests, the formation energies of CoSb, Co₂P, Zr₂Co, HfCo₂, FeGe, FeSi and Cr₃Si lay about 0.1 to 0.2 eV per atom above measured ones, but those of Pt's alloys with Cr or Fe (CrPt₃, FePt, FePt₃ and Fe₃Pt) lay about as far below.", "r²SCAN can give a metal moments that are too large, or that the real one lacks, and can choose the wrong order."], "caution": "Some of these results are doubtful; see the notes after them.", "structure": {"cell": {"a": 2.987, "c": 5.953}, "sites": [["V", "1a", 0, 0, 0], ["Fe", "1b", 0, 0, 0.5], ["B", "4h", "1/3", "2/3", 0.2519]], "relaxed_in": "r²SCAN", "before_relaxation": {"source": "a calculated one from the Open Quantum Materials Database", "space_group": "P6/mmm", "cell": {"a": 2.996, "c": 5.838}, "sites": [["V", "1a", 0, 0, 0], ["Fe", "1b", 0, 0, 0.5], ["B", "4h", "1/3", "2/3", 0.2566]]}}, "values": {"formation_energy_eV_per_atom": -0.383, "energy_above_hull_meV_per_atom": 96, "cohesive_energy_eV_per_atom": 6.07, "band_gap_eV": 0.0, "states_at_fermi_level_per_eV_per_atom": 0.15, "unenhanced_sommerfeld_coefficient_mJ_per_K2_per_mol_of_atoms": 0.35, "density_g_per_cm3": 5.41, "volume_Å3_per_atom": 7.67, "magnetic_order": "antiferromagnetic", "kind_of_order_is_decided_in_this_method": true, "net_moment_μB_per_formula_unit": 0.0, "dimensions_of_bonding": 3, "is_polar": false, "nearest_neighbours_Å": {"B–B": 1.72, "Fe–B": 2.27, "V–B": 2.29}, "neighbours": {"V": "12 B at 2.29 Å, 2 Fe at 2.98 Å and 6 V at 2.99 Å", "Fe": "12 B at 2.27 Å, 2 V at 2.98 Å and 6 Fe at 2.99 Å", "B": "3 B at 1.72 Å, 3 Fe at 2.27 Å and 3 V at 2.29 Å"}, "lowest_mixture_of_other_formulas": [{"formula": "VFeB3", "space_group": "Cmcm", "share_of_atoms": 0.833, "formation_energy_eV_per_atom": -0.574, "structure_is_by_analogy": true}, {"formula": "B", "share_of_atoms": 0.167}], "energy_above_that_mixture_meV_per_atom": 96}, "notes_on_the_results": {"notes": ["A non-collinear magnetic order, of which none was calculated, is likely to be lower.", "In its magnetic order, a distortion strains the crystal by up to 0.6% and shifts atoms by up to 0.07 Å, which is averaged out in the structure that is given.", "It has no gap, as the valence and conduction bands overlap, by at least 0.47 eV."]}, "run_times": {"relaxation_and_ground_state": ["The learned potential PET-OMat, first guess at the structure, which DFT may not use (6 atoms): 11 s on 4 vCPUs (Intel Xeon).", "r²SCAN single point, 11 runs: from 5 s (6 atoms, 1,183 k-points, light settings) to 12 s (12 atoms, 676 k-points, spin-polarised, light settings) on 4 vCPUs, summing to 85 s.", "r²SCAN single point, 10 runs (spin-polarised): from 6 s (12 atoms, 686 k-points, light settings) to 25 s (24 atoms, 504 k-points) on 16 vCPUs, summing to 2.3 min.", "r²SCAN relaxation, 2 runs (6 atoms, spin-polarised): 14 s (1,029 k-points, 7 steps) and 16 s (1,008 k-points, 11 steps) on 4 vCPUs (AMD EPYC).", "r²SCAN relaxation, 2 runs (spin-polarised): 17 s (12 atoms, 480 k-points, 8 steps) and 34 s (24 atoms, 240 k-points, 7 steps) on 16 vCPUs (Intel Xeon).", "r²SCAN single point, 4 runs (6 atoms, spin-polarised, light settings): from 16 s (1,183 k-points) to 20 s (1,568 k-points) on 4 vCPUs, summing to 71 s.", "r²SCAN single point with band energies, 3 runs (24 atoms, 504 k-points, spin-polarised): from 37 s (bands at 211 k-points) to 54 s (bands at 622 k-points) on 16 vCPUs (AMD EPYC), summing to 2.2 min.", "Together these used 99 vCPU-minutes."]}}